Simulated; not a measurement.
{"formula": "Cs2Ag(CO3)2", "space_group": "C2/m", "property": "relaxed structure and formation energy", "method": {"name": "r²SCAN", "program": "dft", "known_error": "On oxides and halides in our tests, it missed measured formation enthalpies by 0.07 eV per atom and volumes by 1% on average. Its competing phases and elements may have used any of our builds. Put on one zero, their energies agreed within 0.13 meV per atom in nine of ten, but about one magnetic run in fifty ended in another state."}, "notes": ["A learned potential took the relaxation's first steps, and DFT finished it. No distortion of lower symmetry was looked for, except any that an order of spins or orbitals brings, so the crystal may be unstable against one.", "The hull is built from a list of measured and predicted phases of these elements, in the same method. Most of those were relaxed by a learned potential and then loosely by DFT, which in a few left the potential's cell as it was.", "In our tests the cohesive energies of 22 transition metals missed by 0.4 eV per atom on average, and a compound carries its elements' errors in proportion.", "A label such as O1 counts that element's sites, in the structure's order.", "The formation energy is relative to bcc Cs, fcc Ag, graphite and O₂ molecules.", "Our list of phases has no other structure of this formula, so none was compared.", "Its gap is called direct or indirect in the zone of the magnetic cell, which is twice as large as the crystal's primitive cell and folds its bands.", "r²SCAN can choose the wrong magnetic order, or give one to a crystal that really has none."], "caution": "Some of these results are doubtful; see the notes after them.", "structure": {"cell": {"a": 12.304, "b": 5.164, "c": 6.951, "beta": 115.22}, "sites": [["Cs", "4i", 0.1862, 0, 0.6909], ["Ag", "2a", 0, 0, 0], ["C", "4i", 0.495, 0, 0.207], ["O", "4i", 0.3827, 0, 0.1338], ["O", "8j", 0.0584, 0.2871, 0.2498]], "relaxed_in": "r²SCAN", "before_relaxation": {"source": "a calculated one from the Alexandria database", "space_group": "C2/m", "cell": {"a": 12.696, "b": 5.252, "c": 7.134, "beta": 117.18}, "sites": [["Cs", "4i", 0.188, 0, 0.6948], ["Ag", "2a", 0, 0, 0], ["C", "4i", 0.4986, 0, 0.211], ["O", "4i", 0.3874, 0, 0.1436], ["O", "8j", 0.0619, 0.2891, 0.2514]]}}, "values": {"formation_energy_eV_per_atom": -1.495, "energy_above_hull_meV_per_atom": 0, "cohesive_energy_eV_per_atom": 4.81, "band_gap_eV": 0.42, "gap_is_direct": true, "least_direct_gap_eV": 0.42, "density_g_per_cm3": 4.1, "volume_Å3_per_atom": 18.16, "magnetic_order": "antiferromagnetic", "kind_of_order_is_decided_in_this_method": true, "net_moment_μB_per_formula_unit": 0.0, "dimensions_of_bonding": 3, "is_polar": false, "nearest_neighbours_Å": {"C–O": 1.25, "Ag–O": 2.16, "Cs–O": 3.0}, "neighbours": {"Cs": "9 O at 3.00 to 3.53 Å", "Ag": "4 O at 2.16 Å [AgO₄ square, angles 87 to 93°]", "C": "3 O (1 at 1.25 and 2 at 1.31 Å)", "O1": "1 C at 1.25 Å and 3 Cs (1 at 3.00 and 2 at 3.12 Å)", "O2": "1 C at 1.31 Å, 1 Ag at 2.16 Å (C–O–Ag 116°) and 3 Cs (1 at 3.16, 1 at 3.19 and 1 at 3.53 Å)"}, "shortest_distances_of_other_pairs_Å": {"Cs–C": 3.67, "Cs–Ag": 3.75}, "lowest_mixture_of_other_formulas": [{"formula": "CsAgCO3", "space_group": "Ibca", "share_of_atoms": 0.545, "formation_energy_eV_per_atom": -1.398, "structure_is_by_analogy": true}, {"formula": "Cs2C2O5", "space_group": "P2_1", "share_of_atoms": 0.409, "formation_energy_eV_per_atom": -1.755, "structure_is_from": "our own calculations"}, {"formula": "O2", "space_group": "C2/m", "share_of_atoms": 0.045, "formation_energy_eV_per_atom": -0.028, "structure_is_from": "the Materials Project"}], "energy_above_that_mixture_meV_per_atom": -13}, "notes_on_the_results": {"notes": ["Through its 4 O, Ag shares corners with 4 C. Through its 3 O, C shares corners with 2 Ag. That count leaves out Cs.", "The relaxed crystal is itself among the listed phases, one from Alexandria.", "In r²SCAN, a gap as narrow as this crystal's is often half the real one, or less."]}, "run_times": {"relaxation_and_ground_state": ["The learned potential PET-MAD, first guess at the structure, which DFT may not use (11 atoms): 11 s on 4 vCPUs (AMD EPYC).", "r²SCAN single point, 7 runs (11 atoms): from 12 s (100 k-points, light settings) to 24 s (100 k-points, spin-polarised, light settings) on 4 vCPUs (Intel Xeon), summing to 1.9 min.", "r²SCAN single point, 8 runs: from 5 s (22 atoms, 50 k-points, spin-polarised, light settings) to 89 s (22 atoms, 270 k-points, spin-polarised) on 16 vCPUs, summing to 2.8 min.", "r²SCAN relaxation (11 atoms, 196 k-points, 7 steps): 15 s on 16 vCPUs (Intel Xeon).", "r²SCAN single point with band energies, 2 runs (22 atoms, 270 k-points, spin-polarised): 92 s (bands at 45 k-points) and 2.5 min (bands at 216 k-points) on 16 vCPUs (Intel Xeon).", "Together these used 2.0 vCPU-hours."]}}